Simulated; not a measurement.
{"material": "amorphous SiO₂/largely crystalline HfO₂ with an oxide layer of 75% Sr and 25% Te", "family": "dipole layers between amorphous silica and largely crystalline hafnia", "design": {"dopant": "Te", "codopant": "Sr", "share": 75}, "added_cations_1e14_per_cm2": {"Sr": 5.44, "Te": 1.81}, "method": "Learned potentials made this structure. NEP89 quenched the two films, and PET-MAD relaxed them, and then, with every mass set to 25 u, melted the middle of the stack at 5000 K, held it at 3200 K for 4.5 ps, cooled it to 1400 K in 9 ps and then to 100 K, and relaxed it. r²SCAN at 500 eV (PAW, Γ point, dipole correction) then relaxed it for up to 12 steps, towards 0.12 eV/Å. Atoms tagged 0 stayed where the potentials put them, and those tagged 2 moved as one body. The undoped stacks' and crystalline oxides' values were calculated beforehand in the DFT code, with the same PAW files. A threshold shift is the vacuum step of a blank, which is the same stack with a layer of HfO₂, less this stack's.", "check_against_measurements": "This method missed its check: for six elements, differences between mean shifts were 0.32 V off, where 0.25 was allowed and predicting no change gives 0.44. That supports a large change's direction, and not its size. The other quantities are unchecked. Measured with Sr alone, in other stacks: the most negative of five caps of unknown dose (Kirsch et al., Applied Physics Letters, 2008), whose shifts were 0.25 to 0.6 V in size (Sivasubramani et al., VLSI Symposium 2007). No measured shift was compared for Te.", "limits": "There is no silicon channel, gate metal or fixed charge, and the layer was put at the interface by hand. The potentials have no explicit long-range electrostatics. PET-MAD's energies favour large dipoles more than r²SCAN's do, so it probably exaggerates differences between layers. The slab's free faces can set its gap. The melt's height is fixed by an assumed volume for each oxide, which the added thickness mostly repeats.", "note": "This is one small glass. Its step scatters from glass to glass by 0.6 to 1.2 V, depending on the layer, so only the mean of many is a prediction. A state's shares are as the DFT code divides it among the atoms, and another division would give other shares.", "zero_of_the_shifts": "The blank only adds HfO₂ to HfO₂, which should shift nothing, yet its vacuum step lies 0.26 ± 0.05 V from that of the stack with no layer, for an unknown cause. So the zero of these shifts is unsure by about that much, and those from the blank were mostly more negative than the measured ones.", "threshold_shift_of_all_cells_V": {"mean": -1.175, "standard_error": 0.09, "cells": 128, "mean_from_the_stack_with_no_layer": -0.911}, "r2SCAN": {"vacuum_step_hafnia_less_silica_eV": -0.562, "slab_gap_eV": 3.434, "highest_filled_state_shares": {"O": 0.95, "Si": 0.0, "Hf": 0.05, "Te": 0.0, "Sr": 0.0}, "lowest_empty_state_shares": {"O": 0.48, "Si": 0.02, "Hf": 0.05, "Te": 0.4, "Sr": 0.05}, "threshold_shift_V": -1.296, "largest_force_left_eV_per_angstrom": 0.076, "dopants": {"Sr": {"effective_coordination_number": 5.1, "oxygen_bond_angstrom": 2.512, "share_of_its_oxygens_on_Si": 0.5, "share_of_its_oxygens_on_Hf": 0.62}, "Te": {"effective_coordination_number": 3.23, "oxygen_bond_angstrom": 1.914, "share_of_its_oxygens_on_Si": 0.43, "share_of_its_oxygens_on_Hf": 0.43}}, "Si_O_Si_bridges": 42, "oxygens_on_one_Si": 13, "O_O_bonds": 0}, "structure_from_the_learned_potentials": {"cell_angstrom": [10.5, 10.5, 30.0], "elements": "O O Si O Si O O O O O Si Si O O O O O O O Si O O Si O O O O O Si O O O O Si O Si O Si O O Si O O O Si O O O Si O Si Si Si Si Si O O O O O O O O O Si Si Si Si O Si O Si Hf O O O Hf Hf O O O O O O Hf Hf O O O O O O O O O O O O O O O Hf Hf O O Hf Hf O O Hf Hf O O O Hf O O Hf Hf Hf O Hf O O O O O Hf O O Hf Hf O Hf O O O O Hf Hf O O Hf Hf O O Te O O O O O O Sr Sr Sr O Sr Sr Sr Te O", "tags": "000100110111100000111011001101010000010101100100101111111100111110000000112212212121222121111221222222112111122221221122112121122211211112121112111111111111111111", "positions_angstrom": [[3.497, 2.172, 6.593], [4.709, 10.22, 8.92], [0.591, 2.062, 8.955], [7.449, 2.576, 9.475], [2.102, 1.363, 6.603], [1.678, 7.81, 5.495], [0.85, 1.981, 10.564], [2.922, 3.444, 11.17], [9.574, 1.588, 8.611], [8.597, 0.75, 10.948], [6.951, 3.98, 10.012], [9.425, 5.172, 11.705], [5.614, 3.816, 10.933], [1.025, 2.388, 5.938], [9.637, 4.157, 6.686], [4.038, 8.484, 6.147], [7.383, 0.137, 8.562], [5.687, 0.768, 6.753], [4.429, 6.469, 11.045], [4.27, 3.107, 10.177], [9.66, 6.555, 10.92], [10.448, 8.305, 9.228], [4.41, 10.468, 10.496], [8.086, 4.507, 11.064], [1.365, 6.654, 7.876], [8.922, 6.267, 8.306], [7.839, 8.125, 10.053], [2.241, 7.208, 10.029], [2.509, 8.99, 6.253], [9.563, 0.638, 13.434], [2.26, 10.498, 5.728], [4.504, 1.523, 11.048], [4.19, 7.248, 8.524], [8.236, 1.189, 9.43], [9.948, 6.637, 5.96], [6.011, 10.142, 7.894], [7.526, 5.428, 6.266], [3.598, 6.261, 9.671], [5.747, 3.474, 6.668], [4.101, 8.086, 13.25], [4.978, 2.168, 7.207], [6.517, 7.288, 12.254], [0.298, 4.326, 11.543], [4.911, 2.234, 8.85], [9.001, 5.64, 6.814], [3.056, 9.886, 11.06], [5.216, 6.1, 6.628], [1.629, 1.094, 8.151], [1.416, 3.149, 11.596], [0.963, 3.523, 8.315], [4.945, 6.937, 12.463], [9.178, 7.304, 9.554], [6.666, 9.937, 16.976], [2.293, 1.927, 14.332], [7.016, 8.609, 11.392], [3.774, 4.68, 9.294], [2.307, 0.349, 14.092], [6.955, 1.302, 13.145], [6.573, 4.87, 8.72], [2.074, 9.091, 7.806], [7.846, 8.827, 17.021], [5.414, 9.576, 15.975], [7.96, 9.354, 12.476], [3.822, 2.525, 14.399], [8.222, 0.502, 12.57], [6.244, 4.941, 7.114], [4.938, 7.596, 7.156], [1.471, 7.997, 8.801], [6.199, 8.6, 7.428], [1.042, 6.544, 6.276], [1.518, 5.007, 5.993], [0.704, 3.779, 6.712], [4.65, 6.199, 19.136], [4.68, 10.432, 20.819], [6.328, 6.437, 22.69], [9.828, 3.914, 22.5], [6.52, 2.726, 17.33], [8.077, 5.321, 22.982], [8.073, 9.201, 24.436], [1.004, 3.931, 18.715], [6.327, 3.912, 22.498], [7.195, 0.937, 16.619], [2.827, 6.436, 22.691], [7.913, 7.883, 19.663], [4.577, 5.322, 22.982], [1.076, 0.074, 22.968], [8.08, 6.762, 24.502], [3.479, 4.618, 18.315], [9.826, 1.193, 22.682], [3.136, 9.937, 18.593], [8.132, 5.429, 20.932], [8.045, 6.205, 15.912], [1.402, 10.349, 20.84], [4.574, 9.202, 24.44], [4.577, 6.761, 24.505], [3.028, 7.35, 18.538], [6.324, 9.165, 22.486], [4.575, 3.948, 24.451], [9.827, 6.439, 22.68], [4.575, 1.506, 24.496], [9.827, 9.168, 22.484], [6.328, 7.911, 24.072], [4.269, 1.108, 19.221], [3.024, 7.909, 15.766], [2.827, 9.162, 22.486], [7.652, 6.876, 17.87], [9.698, 3.098, 18.583], [9.445, 6.019, 18.498], [10.071, 1.302, 18.103], [1.076, 5.322, 22.981], [9.827, 7.909, 24.067], [1.078, 3.948, 24.453], [1.076, 1.505, 24.499], [5.851, 2.516, 19.265], [2.827, 7.911, 24.073], [2.826, 1.188, 22.68], [8.427, 3.32, 17.037], [4.077, 8.664, 17.302], [9.827, 2.655, 24.08], [6.326, 2.654, 24.078], [2.868, 5.249, 15.642], [9.837, 6.547, 20.389], [8.075, 3.948, 24.454], [8.364, 2.944, 19.99], [2.825, 3.912, 22.497], [4.521, 4.923, 20.742], [4.402, 1.832, 17.29], [4.575, 0.072, 22.966], [1.072, 6.76, 24.502], [6.326, 1.189, 22.684], [6.387, 9.145, 20.409], [2.545, 8.866, 20.332], [8.076, 1.506, 24.5], [2.5, 4.064, 20.115], [2.894, 2.2, 19.996], [5.573, 7.333, 17.662], [0.708, 7.951, 19.92], [1.075, 9.2, 24.438], [3.55, 3.435, 16.398], [8.076, 0.075, 22.967], [4.724, 7.795, 20.388], [6.528, 5.231, 18.755], [6.769, 3.987, 20.417], [2.826, 2.654, 24.076], [9.11, 5.395, 13.309], [5.725, 9.583, 11.184], [9.026, 6.968, 14.521], [5.538, 3.809, 16.026], [7.787, 10.432, 20.867], [1.724, 2.493, 15.754], [0.985, 5.389, 20.844], [5.87, 9.972, 18.452], [1.384, 2.546, 13.091], [9.636, 1.428, 15.734], [4.738, 10.436, 13.672], [9.817, 10.102, 19.767], [4.628, 5.748, 13.586], [1.244, 6.116, 17.452], [1.02, 10.301, 12.098], [5.842, 3.487, 13.461], [2.912, 6.651, 14.338], [0.205, 6.849, 15.266]]}, "structure_after_r2SCAN": {"cell_angstrom": [10.5, 10.5, 30.0], "elements": "O O Si O Si O O O O O Si Si O O O O O O O Si O O Si O O O O O Si O O O O Si O Si O Si O O Si O O O Si O O O Si O Si Si Si Si Si O O O O O O O O O Si Si Si Si O Si O Si Hf O O O Hf Hf O O O O O O Hf Hf O O O O O O O O O O O O O O O Hf Hf O O Hf Hf O O Hf Hf O O O Hf O O Hf Hf Hf O Hf O O O O O Hf O O Hf Hf O Hf O O O O Hf Hf O O Hf Hf O O Te O O O O O O Sr Sr Sr O Sr Sr Sr Te O", "tags": "000100110111100000111011001101010000010101100100101111111100111110000000112212212121222121111221222222112111122221221122112121122211211112121112111111111111111111", "positions_angstrom": [[3.497, 2.172, 6.593], [4.709, 10.22, 8.92], [0.591, 2.062, 8.955], [7.443, 2.568, 9.456], [2.102, 1.363, 6.603], [1.678, 7.81, 5.495], [0.887, 1.888, 10.545], [2.981, 3.329, 11.155], [9.574, 1.588, 8.611], [8.585, 0.706, 10.918], [6.992, 3.984, 9.994], [9.538, 5.102, 11.636], [5.661, 3.836, 10.914], [1.025, 2.388, 5.938], [9.637, 4.157, 6.686], [4.038, 8.484, 6.147], [7.383, 0.137, 8.562], [5.687, 0.768, 6.753], [4.501, 6.419, 10.98], [4.33, 3.093, 10.177], [9.776, 6.505, 10.879], [10.448, 8.305, 9.228], [4.546, 10.468, 10.528], [8.181, 4.489, 10.985], [1.365, 6.654, 7.876], [8.922, 6.267, 8.306], [7.847, 8.023, 10.017], [2.258, 7.222, 10.027], [2.509, 8.99, 6.253], [9.707, 0.492, 13.276], [2.26, 10.498, 5.728], [4.696, 1.52, 11.054], [4.19, 7.248, 8.524], [8.236, 1.189, 9.43], [9.948, 6.637, 5.96], [6.011, 10.142, 7.894], [7.526, 5.428, 6.266], [3.606, 6.243, 9.657], [5.747, 3.474, 6.668], [4.034, 7.776, 13.23], [4.978, 2.168, 7.207], [6.556, 7.218, 12.251], [0.39, 4.23, 11.469], [4.911, 2.234, 8.85], [9.001, 5.64, 6.814], [3.223, 9.89, 11.166], [5.216, 6.1, 6.628], [1.629, 1.094, 8.151], [1.476, 3.031, 11.58], [0.963, 3.523, 8.315], [5.011, 6.766, 12.43], [9.211, 7.265, 9.554], [6.996, 9.179, 16.724], [2.347, 1.629, 14.216], [7.077, 8.508, 11.376], [3.751, 4.66, 9.293], [2.171, 0.06, 13.983], [7.025, 1.016, 13.183], [6.573, 4.87, 8.72], [2.074, 9.091, 7.806], [8.18, 8.064, 16.768], [5.719, 8.823, 15.752], [8.13, 9.185, 12.391], [3.929, 2.041, 14.243], [8.31, 0.336, 12.527], [6.244, 4.941, 7.114], [4.938, 7.596, 7.156], [1.471, 7.997, 8.801], [6.199, 8.6, 7.428], [1.042, 6.544, 6.276], [1.518, 5.007, 5.993], [0.704, 3.779, 6.712], [4.98, 5.452, 18.962], [5.022, 9.684, 20.576], [6.649, 5.64, 22.462], [10.149, 3.117, 22.272], [6.82, 1.99, 17.054], [8.399, 4.525, 22.754], [8.395, 8.404, 24.208], [1.358, 3.185, 18.544], [6.649, 3.116, 22.27], [7.512, 0.184, 16.389], [3.149, 5.639, 22.464], [8.27, 7.132, 19.442], [4.898, 4.526, 22.754], [1.397, -0.723, 22.74], [8.402, 5.965, 24.274], [3.791, 3.91, 18.139], [10.148, 0.396, 22.454], [3.469, 9.205, 18.39], [8.425, 4.667, 20.71], [8.316, 5.51, 15.766], [1.712, 9.564, 20.606], [4.896, 8.405, 24.212], [4.899, 5.964, 24.277], [3.37, 6.615, 18.388], [6.646, 8.368, 22.259], [4.897, 3.151, 24.223], [10.149, 5.642, 22.452], [4.896, 0.709, 24.269], [10.149, 8.371, 22.257], [6.649, 7.114, 23.845], [4.601, 0.372, 18.978], [3.197, 7.327, 15.697], [3.149, 8.366, 22.258], [7.952, 6.048, 17.726], [9.998, 2.461, 18.41], [9.736, 5.14, 18.355], [10.401, 0.663, 17.957], [1.397, 4.525, 22.753], [10.149, 7.113, 23.839], [1.399, 3.151, 24.225], [1.398, 0.708, 24.271], [6.208, 1.745, 18.988], [3.149, 7.114, 23.845], [3.148, 0.392, 22.453], [8.704, 2.614, 16.858], [4.431, 7.932, 17.151], [10.148, 1.858, 23.852], [6.648, 1.858, 23.85], [3.16, 4.7, 15.507], [10.138, 5.816, 20.22], [8.397, 3.151, 24.227], [8.708, 2.183, 19.834], [3.147, 3.115, 22.269], [4.842, 4.147, 20.538], [4.647, 1.126, 17.036], [4.897, -0.724, 22.738], [1.394, 5.964, 24.274], [6.648, 0.392, 22.456], [6.713, 8.399, 20.19], [2.862, 8.103, 20.109], [8.398, 0.709, 24.273], [2.823, 3.308, 19.947], [3.256, 1.453, 19.785], [5.903, 6.566, 17.476], [1.016, 7.182, 19.633], [1.397, 8.404, 24.211], [3.802, 2.836, 16.323], [8.398, -0.721, 22.739], [5.079, 7.034, 20.2], [6.836, 4.46, 18.564], [7.097, 3.191, 20.211], [3.148, 1.858, 23.848], [9.276, 5.282, 13.226], [5.839, 9.538, 11.165], [9.196, 6.663, 14.608], [5.779, 3.169, 15.869], [8.115, 9.666, 20.638], [1.89, 2.123, 15.701], [1.304, 4.656, 20.631], [6.198, 9.199, 18.205], [1.476, 2.444, 13.075], [10.042, 0.759, 15.614], [4.732, 10.092, 13.714], [10.136, 9.386, 19.512], [4.805, 5.483, 13.476], [1.504, 5.476, 17.35], [1.045, 10.038, 11.925], [5.893, 3.125, 13.337], [3.035, 6.124, 14.256], [0.39, 6.491, 15.292]]}, "run_times": ["melt and quench of 2 cells with the learned potential PET-MAD, 64 runs (162 atoms): 2,706 to 5,179 s each on 4 vCPUs (AMD EPYC, Intel Xeon).", "r²SCAN relaxation, 128 runs (162 atoms): 121 to 1,333 s each on 16 vCPUs (AMD EPYC, Intel Xeon).", "HSE06 single point, 4 runs (162 atoms): 609 to 1,243 s each on 16 vCPUs (AMD EPYC, Intel Xeon)."]}